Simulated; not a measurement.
{"formula": "ZnGa2Se4", "space_group": "P-42m", "property": "point defect", "of": {"defect": "Se vacancy"}, "method": {"name": "HSE06 supercell at one k-point, with the atoms held where r²SCAN left them after a search in PBEsol, and corrected for its size", "program": "VASP 6.6.1, with our DFT code for the band gap and the permittivities, and pydefect 0.10.1 for the correction", "known_error": "Seven anion vacancies' levels were 0.5 eV from measured ones on average."}, "notes": ["Charges from +2 to −2 were calculated, in a supercell of 56 atoms whose images lie 11.3 Å apart. There, at one mean-value k-point, away from Γ, VASP relaxed 14 defect structures with PBEsol, and then, with r²SCAN, the best at each charge that the defect held. A relaxation stops, often at its first step in the second functional, once it is predicted to gain under 4 meV more in the first or 8 meV in the second, and that gain is counted. One that runs out of steps may have up to 50 meV left. The size correction (after Kumagai and Oba) uses a static permittivity of 9.9 to 10.2 by axis.", "Only the nearest neighbours are listed, so longer bonds may be left out.", "The remaining notes are on the crystal's structure and ground state.", "The gap in r²SCAN is typically 20 to 30% too narrow, by our tests."], "caution": "Some of these results are doubtful; see the notes after them.", "values": {"host_band_gap_eV": 2.17, "stable_charges": [2, 0, -2], "transition_levels": [{"charges": "+2/0", "above_valence_band_eV": 1.02, "below_conduction_band_eV": 1.16}, {"charges": "0/-2", "above_valence_band_eV": 2.07, "below_conduction_band_eV": 0.1}]}, "structure": {"cell": {"a": 5.463, "c": 5.635}, "sites": [["Zn", "1a", 0, 0, 0], ["Ga", "2f", 0.5, 0, 0.5], ["Se", "4n", 0.2659, 0.2659, 0.2394]], "relaxed_in": "r²SCAN", "starting_structure": "a calculated one from the Alexandria database"}, "ground_state": {"method": "r²SCAN", "program": "our DFT code", "energy_above_hull_meV_per_atom": 9, "magnetic_order": "none"}, "notes_on_the_results": {"notes": ["VASP then ran HSE06 on five of the defect's structures and on the perfect cell, with the atoms held. Those are the states that were stable in r²SCAN or might become so, and the hybrid hasn't tested any other charge. The valence-band top is the perfect cell's highest level, moved by r²SCAN's step from its k-point to the true top, and the gap of 2.2 eV is HSE06's by our DFT code.", "As the Fermi level rises through the gap, the defect's charge goes from +2 to 0, then −2. (+2/0) lies 1.02 eV above the valence-band top and 1.16 eV below the conduction-band bottom. It takes more than one electron at once (negative U), and there the charge +1 lies 0.36 eV higher. (0/−2) lies 2.07 eV above the valence-band top and 0.10 eV below the conduction-band bottom. It takes more than one electron at once (negative U), and there the charge −1 lies 0.14 eV higher.", "Counting from the valence-band top, the study from r²SCAN's energies, in the same gap, has (+2/0) at 0.87 eV; (0/−2) at 1.94 eV.", "At a charge of +2, its 2 nearest Ga (at first 2.43 Å away) move about 0.65 Å outwards, and its nearest Zn (at first 2.46 Å away) moves about 0.6 Å outwards. At a charge of 0, its 2 nearest Ga (at first 2.43 Å away) move about 0.4 Å inwards, and its nearest Zn (at first 2.46 Å away) moves about 0.55 Å outwards. At a charge of −2, one Zn atom nearby moves 1.7 Å towards the site, and then has 2 Ga at 2.40 Å and 1 Se at 2.49 Å.", "That near the conduction-band bottom, and at so high a charge, (0/−2) may not lie in the gap at all, given the error of the correction for the cell's size.", "The remaining notes are on the crystal's structure and ground state.", "The crystal lies 9 meV per atom above another structure of this formula, one from the Materials Project in space group I-4."]}, "run_times": {"this_property": ["Our DFT code, r²SCAN single point (7 atoms, 54 k-points): 7 s on 4 vCPUs (Intel Xeon).", "Our DFT code, HSE06 single point with band energies, 2 runs (7 atoms, 54 k-points, bands at 1 k-point): 20 to 42 s each on 16 vCPUs.", "Our DFT code, r²SCAN single point with band energies (7 atoms, 108 k-points, bands at 4 k-points): 8 s on 4 vCPUs (Intel Xeon).", "Our DFT code, r²SCAN DFPT Γ-point phonons, permittivity and Born charges with their ground state (7 atoms, 5×5×5 k-mesh, further k-points of its own for the field's response): 29 s on 16 vCPUs (AMD EPYC).", "pydefect, finite-size charge corrections, 18 runs: 2 to 3 s each on 4 vCPUs (AMD EPYC), summing to 46 s.", "Its runs, timed or not, include those on the perfect crystal, and the semilocal search for the defect's structures."]}}